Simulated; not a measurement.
{"formula": "BaTh2NpN5", "space_group": "Immm", "property": "Bader charges", "method": {"name": "r²SCAN, with Bader's analysis of the density", "program": "our DFT code", "known_error": "In our tests on over 100 crystals, our DFT code's and VASP's mean charges of an element differed by 0.01 e in the median, and by about 0.3 e at most, in perchlorates, where our DFT code's match a calculation with all the electrons."}, "notes": ["Sites are numbered by element in the order of the structure's list, and are given only where an element's atoms differ by 0.05 e or more.", "A Bader charge is not an oxidation state: in a salt it's usually smaller, and in an alloy it also counts how the atoms share the space.", "Our own script averages the atoms' charges, and gives any maximum of the density on a bond between two like atoms of a non-metal or metalloid to those atoms.", "The values leave out spin–orbit coupling.", "The remaining notes are on the crystal's structure and ground state.", "A partly filled 5f shell has several states in r²SCAN, and a calculation can end in one that is up to 0.1 eV per atom above the lowest, with another gap and another ranking of the magnetic orders.", "The ground state's moments on neptunium are the spins alone, without the orbital moments that spin–orbit coupling brings. The real moments on neptunium, and their order, may be quite different, or they may vanish.", "r²SCAN puts the filled 5f levels of neptunium too high and the empty ones too low, so the real gap may be much wider than r²SCAN's.", "With spin–orbit coupling a gap in r²SCAN is usually too narrow, so it needn't be nearer the real one than the gap without.", "r²SCAN can choose the wrong magnetic order, or give one to a crystal that really has none."], "structure": {"cell": {"a": 4.121, "b": 6.256, "c": 12.275}, "sites": [["Ba", "2a", 0, 0, 0], ["Th", "4j", 0.5, 0, 0.2804], ["Np", "2c", 0.5, 0.5, 0], ["N", "2d", 0.5, 0, 0.5], ["N", "8l", 0, 0.229, 0.3516]], "relaxed_in": "r²SCAN", "starting_structure": "a calculated one from the Alexandria database"}, "values": {"mean_charges_e": {"Ba": 1.43, "Th": 2.36, "Np": 2.21, "N": -1.67}, "charges_of_unlike_sites_e": {"N1": -1.48, "N2": -1.72}, "mean_basin_volumes_Å3": {"Ba": 26.1, "Th": 19.8, "Np": 15.1, "N": 15.5}}, "ground_state": {"method": "r²SCAN", "program": "our DFT code", "energy_above_hull_meV_per_atom": 22, "magnetic_order": "antiferromagnetic"}, "run_times": {"this_property": ["Our DFT code, r²SCAN single point with Bader charges (18 atoms, 180 k-points, spin-polarised): 52 s on 16 vCPUs (Intel Xeon)."]}}